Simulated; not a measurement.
{"fragment": "Ta(CH3O)2(NH)", "formula": "TaC2H7NO2", "face": "ε-TaN(10-11)", "about": "Part of a network of reactions for the thermal atomic layer deposition of TaN on itself. The slab was cut from the crystal at rev-vdW-DF2's lattice (a = 5.210, c = 2.913 Å), and is 9.2 Å thick, with its lowest 58% of atoms held and N outermost. In rev-vdW-DF2 it had the lowest surface energy of 12 endings with the film's own formula, of 4 low-index faces that aren't polar, each in its smallest cell. In rev-vdW-DF2's tests of this slab with Cl, CO and an adatom, a finer k-mesh than the energies' moved an energy of adsorption by up to 0.02 eV (0.7%), a wider cell (where the site was the same) by 0.006 eV (0.3%), and more held layers by 0.03 eV (1.1%), where the percentages are of those energies' mean size. Vibrations are taken on a rigid slab, so by the reduced mass the stretch of a bond to one of its N, other than H's, can be a quarter or more too low. The film is taken to be this form of the crystal, though it may grow in another, or be amorphous.", "method": "Plane-wave PAW DFT. rev-vdW-DF2 made the structures and vibrations, from starts that learned potentials proposed, and r²SCAN+rVV10, optB88-vdW and RPBE are single points on those structures. optB88-vdW is close kin to rev-vdW-DF2, so their agreement shows little, and RPBE has no dispersion, so it binds large fragments too weakly. A star marks what is adsorbed. Each fragment is alone in its cell on a clean face, where a film that grows is crowded and rough. Energies are electronic, with no zero-point energy unless they say so. The slab is Ta48N48, with its lowest 56 atoms held, in a cell of 1.12 nm² by 27.5 Å, with a dipole correction. Its k-mesh is 2×2 shifted for structures and 3×3 shifted for energies, which are extrapolated from a Gaussian smearing of 0.2 eV. Each energy had a search for lower electronic states. rev-vdW-DF2's also tested for a magnet, and the other methods have spin only where it found one. Free molecules and solids were relaxed in rev-vdW-DF2 too, in cells and meshes of their own, and each method has one cutoff for them and the slab. Atoms count as bonded within 1.22 times the sum of their covalent radii plus 0.1 Å, and hollows of different stacking aren't told apart. Wavenumbers are with the slab held still, so by the reduced mass the stretch of a bond to one of its atoms is too low, by up to about half where that atom is much the lighter.", "search": "The learned potential PET-MAD relaxed 112 starts, which were made by docking it at random sites. It then tried 96 changes to the lowest. Another learned potential relaxed 144 more starts. DFT relaxed 5 of the proposed structures.", "known_errors": ["Against 9 binding energies of H, O and small molecules on Ru, Rh and Ir, derived from measurements, the mean absolute error was 0.33 eV (29% of the mean size) in rev-vdW-DF2, 0.49 (43%) in r²SCAN+rVV10, 0.33 (29%) in optB88-vdW and 0.29 (25%) in RPBE. In rev-vdW-DF2, all of them were too strong. RPBE's error is mostly that of NH₃ and two alkanes, which it binds too weakly or not at all. In rev-vdW-DF2, 7 differences between them of over 0.2 eV (0.61 on average) were 25% off, and 100% had the right sign. So rev-vdW-DF2 missed our pass mark (0.2 eV and 25%, with differences under 50% off and 85% right in sign). Trends between faces are barely tested. No measured case had a halogen, a precursor or a large ligand, or was on Mo or a compound.", "In all 26 whole reactions that were checked against tabulated enthalpies (of metal halides, carbonyls and RuO₄), all four methods put the way from the gaseous precursor to the film too far uphill, by a mean 1.6 to 1.9 eV a molecule (47% to 57% of the mean size). Their spread doesn't show this error, and how it's shared among the steps is unknown.", "A random 75 early fragments were searched again, about three times as hard and from another seed. In rev-vdW-DF2 that found a state over 0.1 eV lower (3% of a mean formation energy) in 6 of them, by at most 0.8 eV. The larger ones among them had had about 50 to 65 starts on PET-MAD, where later ones have 112."], "first_starts_that_became_something_else_on_PET-MAD": {"Ta(CH3O)(NH)* + CH3O*": 2, "Ta(CH3O)2* + NH*": 1}, "formation_energy_eV": {"reaction": "Ta(solid) + 2 CH4(g) + 2 H2O(g) + NH3(g) → Ta(CH3O)2(NH)* + 4 H2(g)", "rev-vdW-DF2": -3.22, "r²SCAN+rVV10": -3.35, "optB88-vdW": -3.62, "RPBE": -1.39, "range": "2.23 eV, 77% of their mean size (0.40 eV without RPBE)", "signs": "agree"}, "in_rev-vdW-DF2": {"bonded": "Ta to 1 N and 4 Ta; O to 1 Ta; N to 2 Ta", "bonds_to_the_slab_Å": {"Ta1–N(s)": [2.12], "Ta1–Ta(s)": [2.76, 3.01, 3.33, 3.39], "O11–Ta(s)": [2.14], "N12–Ta(s)": [2.19, 2.33]}, "own_bonds_Å": {"Ta1–O6": 1.88, "C2–O6": 1.41, "Ta1–O11": 2.06, "C7–O11": 1.44, "Ta1–N12": 2.04}, "bader_charge_e": -0.42, "bader_charges_e": {"Ta1": 1.89, "C2": 0.51, "O6": -1.14, "C7": 0.46, "O11": -1.19, "N12": -1.46}, "work_function_eV": {"clean": 4.28, "with_it": 3.38}, "d_band_centre_of_the_bonded_atoms_when_clean_eV": 0.9, "largest_move_of_a_slab_atom_Å": 0.17, "wavenumbers_cm-1": "41 72 86 98 106 116 131 158 162 194 210 225 293 359 427 453 509 545 716 786 1009 1096 1127 1130 1139 1152 1416 1420 1423 1428 1437 1438 2901 2915 2970 2993 2994 3010 3295", "poses_and_their_eV_above_it_on_the_structures_mesh": [["Ta to 1 N and 4 Ta; O to 1 Ta; N to 2 Ta", 0.0], ["Ta to 2 N and 4 Ta; O to 1 Ta; N to 2 Ta", 0.3], ["Ta to 2 N and 4 Ta; O to 1 Ta; N to 2 Ta", 0.43]], "structure_Å": "Ta1 0.00 0.00 1.32; C2 2.39 1.56 2.80; H3 2.34 2.57 2.37; H4 2.48 1.64 3.90; H5 3.28 1.04 2.41; O6 1.22 0.84 2.48; C7 -2.07 -2.16 2.37; H8 -2.07 -1.52 3.27; H9 -3.00 -2.03 1.81; H10 -1.97 -3.22 2.67; O11 -0.94 -1.82 1.55; N12 -1.47 1.35 0.91; H13 -2.10 1.74 1.62; Ta(s) 0.79 0.25 -1.31; Ta(s) -2.64 0.27 -0.78; Ta(s) -0.52 2.75 -0.48; Ta(s) -0.55 -2.34 -0.50; N(s) 1.18 -1.29 0.13"}, "run_times": ["a search for a fragment's poses with the learned potential PET-MAD (109 atoms): 1,249 s on 16 vCPUs (Intel Xeon).", "relaxations with a learned potential, and not DFT (109 atoms): 33 s on one shared H100.", "rev-vdW-DF2 relaxation of a slab, 6 runs (96 to 109 atoms): 72 to 1,140 s each on 16 vCPUs (AMD EPYC, Intel Xeon).", "rev-vdW-DF2 single point on a slab, with a search for lower electronic states, 3 runs (96 to 109 atoms): 88 to 5,462 s each on 16 vCPUs (AMD EPYC, Intel Xeon).", "r²SCAN+rVV10 single point on a slab, with a search for lower electronic states, 2 runs (96 to 109 atoms): 280 to 347 s each on 16 vCPUs (AMD EPYC).", "optB88-vdW single point on a slab, with a search for lower electronic states, 2 runs (96 to 109 atoms): 127 to 376 s each on 16 vCPUs (Intel Xeon).", "RPBE single point on a slab, with a search for lower electronic states, 2 runs (96 to 109 atoms): 103 to 124 s each on 16 vCPUs (AMD EPYC, Intel Xeon).", "rev-vdW-DF2 force constants of an adsorbate by finite differences in the DFT code, 3 runs (109 atoms): 727 to 1,920 s each on 16 vCPUs (AMD EPYC, Intel Xeon)."]}